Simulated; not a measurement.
{"formula": "K2Hg2PtCl8", "space_group": "C2/m", "property": "spin–orbit splittings at the band edges", "method": {"name": "r²SCAN with spin–orbit coupling", "program": "dft", "known_error": "In our tests on 11 semiconductors with no atom heavier than tellurium, r²SCAN's split-off energies were typically 5% under the measured ones (in Carrier and Wei, arXiv:cond-mat/0403409), while its gaps are usually too narrow, and its spin splittings have had only one test against measurement (Sakano et al., arXiv:1205.3005)."}, "notes": ["The bands, and so the gap, were made self-consistent with spin–orbit coupling, with no atom moved.", "The crystal has an inversion, which with time reversal keeps every level twofold, so no band's spins are split.", "Coordinates of k are in the reciprocal axes of the conventional cell.", "The remaining notes are on the crystal's structure and ground state.", "In our tests on compounds of Rh, Ir, Pd, Pt or Au with oxygen or a halogen, the gap in r²SCAN+rVV10 was typically 30 to 50% narrower than HSE06's, which may itself be too wide.", "With spin–orbit coupling a gap in r²SCAN+rVV10 is usually too narrow, so it needn't be nearer the real one than the gap without."], "caution": "The crystal's structure or ground state is in some doubt; see the notes after the results.", "structure": {"cell": {"a": 11.159, "b": 6.585, "c": 9.638, "beta": 108.18}, "sites": [["K", "4i", 0.3967, 0, 0.1678], ["Hg", "4i", 0.1334, 0, 0.4032], ["Pt", "2a", 0, 0, 0], ["Cl", "4i", 0.0878, 0, 0.6911], ["Cl", "4i", 0.3539, 0, 0.5003], ["Cl", "8j", 0.1359, 0.244, 0.1331]], "relaxed_in": "r²SCAN+rVV10", "starting_structure": "a calculated one, made by putting other elements into a structure from the Materials Project or the Crystallography Open Database and relaxing it with the learned potential PET-OMat"}, "values": {"r²SCAN_gap_without_the_coupling_eV": 2.24, "r²SCAN_gap_with_the_coupling_eV": 1.9, "valence_top_at": "zone-boundary point k = (0.5, 0.5, 0)", "conduction_bottom_at": "Γ", "valence_spin_splitting_meV": 0, "valence_spin_splitting_coefficient_α_eV_Å": 0, "conduction_spin_splitting_meV": 0, "conduction_spin_splitting_coefficient_α_eV_Å": 0}, "ground_state": {"method": "r²SCAN+rVV10", "program": "dft", "energy_above_hull_meV_per_atom": 12, "magnetic_order": "none"}, "notes_on_the_results": {"notes": ["Without the coupling, the valence edge at the zone-boundary point k = (0.5, 0.5, 0) has three levels within 148 meV. With it, the second pair of levels there lies 131 meV lower than the first, and the third 677 meV lower. The closest fit to one threefold level has a split-off energy of 601 meV. That doesn't count as a value, since without the coupling another level lies only 86 meV beyond them, and may be among those pairs.", "Without the coupling, the conduction edge isn't a threefold level that lies clear of the other bands, so it gets no split-off energy.", "The remaining notes are on the crystal's structure and ground state.", "The crystal's strongest bonds, judged by their lengths, formed layers before its relaxation, and now form a three-dimensional network."]}, "run_times": {"this_property": ["r²SCAN single point, 2 runs (13 atoms): 11 s (30 k-points) and 29 s (120 k-points) on 4 vCPUs (Intel Xeon).", "r²SCAN single point with band energies (13 atoms, 30 k-points, bands at 77 k-points): 15 s on 16 vCPUs (Intel Xeon).", "r²SCAN single point with band energies (13 atoms, 30 k-points, bands at 42 k-points): 25 s on 4 vCPUs (Intel Xeon).", "r²SCAN+SOC single point with band energies (13 atoms, 30 k-points, with a search for the band edges over many further k-points): 15 s on 16 vCPUs (Intel Xeon).", "Together these used 12 vCPU-minutes."]}}